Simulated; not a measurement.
{"material": "amorphous SiO₂/largely crystalline HfO₂ with an oxide layer of 50% La and 50% Ra", "family": "dipole layers between amorphous silica and largely crystalline hafnia", "design": {"dopant": "La", "codopant": "Ra", "share": 50}, "added_cations_1e14_per_cm2": {"La": 3.63, "Ra": 3.63}, "method": "Learned potentials made this structure. NEP89 quenched the two films, and PET-MAD relaxed them, and then, with every mass set to 25 u, melted the middle of the stack at 5000 K, held it at 3200 K for 4.5 ps, cooled it to 1400 K in 9 ps and then to 100 K, and relaxed it. r²SCAN at 500 eV (PAW, Γ point, dipole correction) then relaxed it for up to 12 steps, towards 0.12 eV/Å. Atoms tagged 0 stayed where the potentials put them, and those tagged 2 moved as one body. The undoped stacks' and crystalline oxides' values were calculated beforehand in the DFT code, with the same PAW files. A threshold shift is the vacuum step of a blank, which is the same stack with a layer of HfO₂, less this stack's.", "check_against_measurements": "This method missed its check: for six elements, differences between mean shifts were 0.32 V off, where 0.25 was allowed and predicting no change gives 0.44. That supports a large change's direction, and not its size. The other quantities are unchecked. No measured shift was compared for Ra.", "limits": "There is no silicon channel, gate metal or fixed charge, and the layer was put at the interface by hand. The potentials have no explicit long-range electrostatics. PET-MAD's energies favour large dipoles more than r²SCAN's do, so it probably exaggerates differences between layers. The slab's free faces can set its gap. The melt's height is fixed by an assumed volume for each oxide, which the added thickness mostly repeats.", "note": "This is one small glass. Its step scatters from glass to glass by 0.6 to 1.2 V, depending on the layer, so only the mean of many is a prediction. A state's shares are as the DFT code divides it among the atoms, and another division would give other shares.", "zero_of_the_shifts": "The blank only adds HfO₂ to HfO₂, which should shift nothing, yet its vacuum step lies 0.26 ± 0.05 V from that of the stack with no layer, for an unknown cause. So the zero of these shifts is unsure by about that much, and those from the blank were mostly more negative than the measured ones.", "threshold_shift_of_all_cells_V": {"mean": -1.103, "standard_error": 0.084, "cells": 127, "mean_from_the_stack_with_no_layer": -0.842}, "r2SCAN": {"vacuum_step_hafnia_less_silica_eV": 0.509, "slab_gap_eV": 3.607, "highest_filled_state_shares": {"O": 0.95, "Si": 0.0, "Hf": 0.03, "Ra": 0.02, "La": 0.0}, "lowest_empty_state_shares": {"O": 0.67, "Si": 0.26, "Hf": 0.01, "Ra": 0.01, "La": 0.05}, "threshold_shift_V": -2.034, "largest_force_left_eV_per_angstrom": 0.105, "dopants": {"La": {"effective_coordination_number": 4.69, "oxygen_bond_angstrom": 2.404, "share_of_its_oxygens_on_Si": 0.68, "share_of_its_oxygens_on_Hf": 0.74}, "Ra": {"effective_coordination_number": 5.1, "oxygen_bond_angstrom": 2.763, "share_of_its_oxygens_on_Si": 0.15, "share_of_its_oxygens_on_Hf": 0.95}}, "Si_O_Si_bridges": 40, "oxygens_on_one_Si": 16, "O_O_bonds": 0}, "structure_from_the_learned_potentials": {"cell_angstrom": [10.5, 10.5, 30.0], "elements": "O Si Si O O O Si O O O O Si O Si Si O Si Si O O O Si Si O O O O O O O O O Si O O O Si Si O O O Si O O O O Si O Si O Si O O O O Si O O Si Si O O Si Si O O Si O Si O O O Hf O O Hf O O Hf O O O Hf Hf Hf O O Hf O O Hf O O Hf O O O Hf O O O O O O Hf Hf O O O O O O O O O O O Hf Hf O O O O O O Hf Hf O O Hf O O Hf Hf Hf O O O O Hf O Hf Hf Hf Ra O Ra Ra Ra O O O La O O O La O La La O O", "tags": "110111100111101011111011101101111001010000000011000001100111110010010000122122112221122122111222111111122111211212221221112122122211222221111221111111111111111111", "positions_angstrom": [[1.468, 2.343, 9.548], [2.209, 8.574, 9.381], [0.545, 3.571, 8.896], [10.334, 4.182, 14.175], [10.363, 3.854, 10.367], [7.062, 9.837, 12.536], [6.69, 0.831, 13.02], [4.433, 6.752, 5.309], [5.133, 9.379, 5.805], [8.346, 9.534, 10.298], [4.876, 5.552, 9.539], [8.599, 6.608, 11.297], [9.851, 1.141, 10.516], [8.955, 9.348, 6.945], [7.076, 9.032, 11.139], [5.259, 4.156, 5.365], [0.74, 8.151, 12.104], [0.805, 9.932, 14.625], [0.992, 2.119, 12.292], [5.052, 1.341, 10.219], [8.363, 5.213, 11.969], [8.358, 6.497, 8.199], [2.957, 7.242, 17.279], [6.984, 1.948, 11.848], [7.914, 6.074, 14.991], [4.256, 7.725, 7.746], [8.925, 6.502, 9.693], [9.747, 7.551, 11.949], [6.817, 6.023, 8.122], [3.841, 9.043, 12.835], [0.711, 9.531, 13.005], [2.42, 10.286, 14.721], [4.884, 10.383, 9.419], [9.848, 2.943, 7.921], [9.446, 10.3, 8.159], [5.739, 9.294, 10.251], [4.066, 5.213, 5.743], [4.111, 3.786, 13.618], [5.896, 3.523, 7.775], [5.955, 1.586, 5.849], [10.474, 4.151, 5.632], [6.244, 3.152, 6.229], [1.408, 8.662, 7.982], [2.59, 8.597, 5.742], [10.284, 9.016, 6.02], [8.441, 7.936, 7.519], [6.525, 2.17, 10.308], [4.172, 4.364, 12.142], [6.064, 0.06, 6.463], [7.864, 3.404, 6.042], [1.165, 8.214, 6.449], [2.559, 4.74, 5.295], [1.379, 4.453, 7.798], [7.544, 1.36, 9.33], [5.637, 3.47, 14.169], [1.242, 4.994, 6.246], [0.971, 6.608, 6.278], [2.759, 7.003, 9.543], [0.403, 2.328, 10.842], [8.832, 0.373, 9.54], [7.169, 7.453, 11.41], [6.646, 3.773, 10.06], [9.262, 3.897, 6.707], [3.867, 6.323, 8.536], [3.342, 9.813, 9.529], [5.434, 0.229, 7.963], [4.122, 8.143, 6.148], [1.265, 8.813, 10.661], [6.134, 4.733, 8.836], [9.126, 5.378, 7.349], [7.634, 10.082, 6.306], [3.843, 5.244, 7.342], [1.027, 2.683, 14.404], [5.652, 7.551, 22.888], [5.65, 10.274, 22.695], [7.632, 3.488, 17.997], [9.151, 7.55, 22.887], [7.403, 5.064, 24.65], [5.745, 1.862, 15.463], [10.373, 5.58, 18.292], [9.154, 10.274, 22.695], [0.4, 2.624, 24.7], [9.151, 3.772, 24.276], [9.266, 6.309, 19.92], [6.29, 6.583, 16.088], [3.9, 5.065, 24.65], [9.149, 2.3, 22.887], [4.216, 9.243, 14.885], [3.9, 7.873, 24.702], [7.401, 2.623, 24.705], [2.097, 2.518, 20.647], [8.343, 4.402, 19.749], [1.731, 7.041, 12.65], [9.152, 9.021, 24.278], [0.402, 7.873, 24.701], [0.402, 10.315, 24.652], [9.409, 2.211, 18.873], [2.252, 5.694, 20.173], [5.071, 7.448, 14.632], [4.308, 2.776, 16.558], [7.353, 2.131, 21.138], [7.511, 1.384, 14.281], [0.499, 6.603, 20.967], [0.4, 5.065, 24.65], [2.152, 3.771, 24.276], [0.412, 3.563, 18.103], [6.714, 5.022, 17.253], [9.159, 8.072, 19.097], [7.401, 10.314, 24.652], [3.566, 4.973, 14.604], [5.846, 2.976, 19.074], [9.153, 5.024, 22.692], [6.784, 8.072, 17.142], [2.152, 10.274, 22.695], [5.652, 5.025, 22.694], [5.652, 2.3, 22.889], [2.358, 4.578, 18.412], [5.652, 3.771, 24.277], [7.401, 6.436, 23.176], [5.338, 10.467, 15.969], [3.049, 2.541, 13.833], [5.137, 0.806, 13.51], [2.152, 2.299, 22.887], [0.337, 1.461, 21.133], [3.901, 2.624, 24.703], [3.901, 1.184, 23.178], [5.374, 3.142, 20.901], [7.402, 7.873, 24.704], [2.15, 5.025, 22.693], [2.152, 9.021, 24.277], [0.144, 0.937, 14.838], [7.087, 1.887, 16.886], [0.4, 6.435, 23.175], [5.652, 9.021, 24.278], [0.4, 1.185, 23.177], [2.151, 7.551, 22.885], [3.901, 10.315, 24.653], [2.448, 7.376, 18.823], [7.572, 6.568, 21.036], [3.243, 4.497, 16.613], [1.497, 3.403, 16.265], [7.4, 1.185, 23.178], [3.901, 6.436, 23.176], [9.185, 2.851, 20.761], [0.551, 9.312, 20.351], [1.979, 6.358, 16.325], [4.075, 0.755, 18.226], [8.47, 10.016, 16.775], [5.772, 7.6, 19.811], [3.52, 4.005, 20.637], [4.009, 1.551, 20.987], [1.822, 1.874, 18.823], [3.028, 0.526, 12.29], [0.083, 8.832, 15.534], [3.765, 6.58, 21.049], [0.646, 3.941, 20.304], [8.045, 4.04, 13.769], [9.318, 3.813, 16.797], [10.156, 6.066, 15.956], [3.931, 6.649, 12.571], [3.388, 8.686, 16.698], [4.324, 6.247, 17.218]]}, "structure_after_r2SCAN": {"cell_angstrom": [10.5, 10.5, 30.0], "elements": "O Si Si O O O Si O O O O Si O Si Si O Si Si O O O Si Si O O O O O O O O O Si O O O Si Si O O O Si O O O O Si O Si O Si O O O O Si O O Si Si O O Si Si O O Si O Si O O O Hf O O Hf O O Hf O O O Hf Hf Hf O O Hf O O Hf O O Hf O O O Hf O O O O O O Hf Hf O O O O O O O O O O O Hf Hf O O O O O O Hf Hf O O Hf O O Hf Hf Hf O O O O Hf O Hf Hf Hf Ra O Ra Ra Ra O O O La O O O La O La La O O", "tags": "110111100111101011111011101101111001010000000011000001100111110010010000122122112221122122111222111111122111211212221221112122122211222221111221111111111111111111", "positions_angstrom": [[1.478, 2.351, 9.526], [2.221, 8.592, 9.386], [0.545, 3.571, 8.896], [10.311, 4.109, 14.223], [10.38, 3.85, 10.371], [7.154, 9.907, 12.547], [6.776, 0.924, 12.976], [4.433, 6.752, 5.309], [5.133, 9.379, 5.805], [8.317, 9.563, 10.258], [4.867, 5.539, 9.533], [8.569, 6.612, 11.319], [9.886, 1.141, 10.497], [8.955, 9.348, 6.945], [7.085, 9.085, 11.168], [5.259, 4.156, 5.365], [0.751, 8.111, 12.099], [0.768, 9.792, 14.711], [1.023, 2.096, 12.3], [5.099, 1.411, 10.179], [8.289, 5.262, 12.065], [8.358, 6.497, 8.199], [3.052, 6.996, 17.536], [7.139, 1.979, 11.775], [8.016, 6.074, 15.232], [4.256, 7.725, 7.746], [8.887, 6.472, 9.706], [9.754, 7.549, 11.905], [6.817, 6.023, 8.122], [3.962, 8.888, 13.074], [0.717, 9.435, 13.07], [2.394, 10.007, 14.882], [4.889, 10.44, 9.441], [9.848, 2.943, 7.921], [9.446, 10.3, 8.159], [5.715, 9.368, 10.323], [4.066, 5.213, 5.743], [4.067, 3.642, 13.692], [5.896, 3.523, 7.775], [5.955, 1.586, 5.849], [10.474, 4.151, 5.632], [6.244, 3.152, 6.229], [1.408, 8.662, 7.982], [2.59, 8.597, 5.742], [10.284, 9.016, 6.02], [8.441, 7.936, 7.519], [6.584, 2.2, 10.278], [4.109, 4.24, 12.216], [6.064, 0.06, 6.463], [7.864, 3.404, 6.042], [1.165, 8.214, 6.449], [2.559, 4.74, 5.295], [1.379, 4.453, 7.798], [7.583, 1.406, 9.26], [5.594, 3.43, 14.261], [1.242, 4.994, 6.246], [0.971, 6.608, 6.278], [2.756, 7.014, 9.518], [0.444, 2.323, 10.849], [8.844, 0.4, 9.532], [7.166, 7.503, 11.41], [6.69, 3.804, 10.042], [9.262, 3.897, 6.707], [3.867, 6.323, 8.536], [3.354, 9.83, 9.511], [5.434, 0.229, 7.963], [4.122, 8.143, 6.148], [1.3, 8.832, 10.684], [6.134, 4.733, 8.836], [9.126, 5.378, 7.349], [7.634, 10.082, 6.306], [3.843, 5.244, 7.342], [0.995, 2.604, 14.446], [5.724, 7.118, 22.933], [5.722, 9.842, 22.739], [7.647, 3.157, 17.995], [9.223, 7.118, 22.931], [7.475, 4.632, 24.694], [5.765, 1.722, 15.474], [10.397, 5.265, 18.365], [9.226, 9.841, 22.74], [0.472, 2.191, 24.744], [9.223, 3.339, 24.321], [9.3, 5.949, 20.041], [6.31, 6.37, 16.32], [3.972, 4.632, 24.694], [9.221, 1.867, 22.931], [4.127, 8.912, 15.146], [3.972, 7.44, 24.746], [7.473, 2.19, 24.749], [2.136, 2.081, 20.655], [8.449, 3.984, 19.764], [1.764, 6.991, 12.58], [9.224, 8.588, 24.323], [0.474, 7.44, 24.746], [0.474, 9.883, 24.696], [9.44, 1.784, 18.848], [2.352, 5.293, 20.312], [5.084, 7.162, 14.858], [4.298, 2.557, 16.574], [7.423, 1.624, 21.158], [7.544, 1.49, 14.269], [0.565, 6.171, 21.052], [0.472, 4.633, 24.694], [2.224, 3.338, 24.32], [0.442, 3.251, 18.153], [6.66, 4.493, 16.974], [9.261, 7.729, 19.265], [7.473, 9.881, 24.696], [3.436, 4.8, 14.666], [5.916, 2.759, 19.19], [9.225, 4.592, 22.736], [6.75, 7.796, 17.484], [2.224, 9.841, 22.739], [5.724, 4.592, 22.738], [5.724, 1.867, 22.934], [2.396, 4.292, 18.493], [5.724, 3.339, 24.321], [7.473, 6.003, 23.22], [5.294, 10.299, 15.78], [3.023, 2.376, 13.915], [5.206, 0.966, 13.328], [2.224, 1.866, 22.931], [0.411, 1.025, 21.158], [3.973, 2.191, 24.747], [3.973, 0.752, 23.222], [5.409, 2.81, 21.006], [7.474, 7.44, 24.748], [2.222, 4.592, 22.738], [2.224, 8.588, 24.322], [0.191, 0.828, 14.866], [7.003, 1.514, 17.002], [0.472, 6.002, 23.22], [5.724, 8.588, 24.323], [0.472, 0.752, 23.221], [2.223, 7.118, 22.93], [3.973, 9.882, 24.697], [2.515, 7.05, 19.061], [7.578, 6.161, 21.1], [3.293, 4.276, 16.706], [1.486, 3.304, 16.296], [7.472, 0.752, 23.222], [3.973, 6.003, 23.22], [9.24, 2.376, 20.749], [0.848, 8.856, 20.407], [2.061, 6.25, 16.492], [4.324, 0.528, 18.3], [8.584, 9.736, 17.198], [5.837, 7.692, 20.225], [3.557, 3.587, 20.724], [4.082, 1.151, 21.027], [1.92, 1.541, 18.81], [3.081, 0.345, 12.507], [0.039, 8.702, 15.617], [3.91, 6.154, 21.134], [0.696, 3.51, 20.338], [8.005, 4.102, 13.95], [9.338, 3.519, 16.852], [10.26, 5.9, 16.118], [3.949, 6.488, 12.719], [3.47, 8.487, 17.048], [4.38, 5.98, 17.408]]}, "run_times": ["melt and quench of 2 cells with the learned potential PET-MAD, 64 runs (162 atoms): 2,928 to 5,736 s each on 4 vCPUs (AMD EPYC, Intel Xeon).", "r²SCAN relaxation, 128 runs (162 atoms): 255 to 2,929 s each on 16 vCPUs (AMD EPYC, Intel Xeon).", "HSE06 single point, 4 runs (162 atoms): 498 to 577 s each on 16 vCPUs (AMD EPYC)."]}